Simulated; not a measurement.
{"formula": "K2Ni2USe4", "space_group": "P-1", "property": "band gap", "method": {"name": "HSE06, without phonons or spin–orbit coupling", "program": "dft", "known_error": "We have no test on such magnets, and in our tests on four magnetic dioxides of actinides HSE06 missed the measured gap by 0.3 eV on average."}, "notes": ["The least direct gap is taken within one spin.", "HSE06's band edges were sought on its k-mesh, at points where the ground state's bands lie at or near their edges, and where its own levels pointed to a narrower gap. So a place that symmetry doesn't fix is usually taken from those bands, and is only rough.", "HSE06 can open a false gap in a magnetic chalcogenide, pnictide or intermetallic compound of V, Cr, Fe, Co or Ni that is really a metal, or make a real gap far too wide: in one of our tests three times the measured one.", "HSE06 with spin–orbit coupling isn't set up here for magnets.", "Spin–orbit coupling, which is left out, splits a partly filled f shell, and may change this gap markedly.", "Coordinates of k are in the reciprocal axes of the conventional cell.", "The remaining notes are on the crystal's structure and ground state.", "A partly filled 5f shell has several states in r²SCAN, and a calculation can end in one that is up to 0.1 eV per atom above the lowest, with another gap and another ranking of the magnetic orders. In our tests, r²SCAN's volumes for metals with moments on uranium ran from 4% too small to 7% too large. An order of the 5f electrons can distort a crystal far more here than it really does: in our tests it strained a cubic one by 3.5%.", "DFT can miss strong correlation in the 5f bands of uranium, so the real states at the Fermi level may be quite different.", "r²SCAN can give a metal moments that are too large, or that the real one lacks, and can choose the wrong order."], "caution": "The crystal's structure or ground state is in some doubt; see the notes after the results.", "values": {"band_gap_eV": 1.71, "gap_type": "indirect, but nearly direct", "valence_top_at": "Γ", "conduction_bottom_at": "near k = (0, 0.25, 0)", "least_direct_gap_eV": 1.73, "least_direct_gap_at": "Γ", "band_gap_with_spin_orbit_eV": null}, "structure": {"cell": {"a": 4.021, "b": 7.655, "c": 7.924, "alpha": 109.25, "beta": 90.57, "gamma": 104.93}, "sites": [["K", "2i", 0.1377, 0.2675, 0.5592], ["Ni", "2i", 0.3442, 0.6207, 0.0079], ["U", "1a", 0, 0, 0], ["Se", "2i", 0.1832, 0.4037, 0.179], ["Se", "2i", 0.4761, 0.9467, 0.2332]], "relaxed_in": "r²SCAN", "starting_structure": "a calculated one from the Alexandria database"}, "ground_state": {"method": "r²SCAN", "program": "dft", "energy_above_hull_meV_per_atom": 43, "band_gap_eV": 0.0, "band_gap_with_spin_orbit_eV": 0.0, "magnetic_order": "ferrimagnetic"}, "notes_on_the_results": {"notes": ["At their nearest, the two edges' k-points lie 0.23 Å⁻¹ apart.", "Both edges belong to the spin of the negative moments.", "The structure was relaxed as a metal's, since r²SCAN leaves it no gap.", "The remaining notes are on the crystal's structure and ground state.", "The crystal's relaxation began in space group C2/m with 9 atoms in the primitive cell, and didn't keep that symmetry.", "The ground state's moments on uranium are the spins alone, without the orbital moments that spin–orbit coupling brings. The real moments on uranium, and their order, may be quite different, and in many such metals they vanish.", "Against the structure on which the magnetic orders were first compared, the lowest one's relaxation strains the crystal by up to 1.0% and shifts atoms by up to 0.14 Å."]}, "run_times": {"this_property": ["HSE06 single point with band energies, 2 runs (9 atoms, 84 k-points, bands at 11 k-points, spin-polarised): 43 to 74 min each on 16 vCPUs.", "PBEsol+U single point, 2 runs (9 atoms, 12 k-points, spin-polarised): 22 s to 4.8 min each on 4 vCPUs (Intel Xeon).", "PBEsol+U search for the lowest filling of the orbitals (9 atoms, 12 k-points, spin-polarised, light settings): 2.4 min on 4 vCPUs (Intel Xeon).", "Together these used 32 vCPU-hours."]}}